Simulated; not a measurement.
{"formula": "Cr3S4", "space_group": "C2/m", "property": "plasma frequency and Fermi velocity", "method": {"name": "r²SCAN", "program": "The DFT code and BoltzTraP2 26.3.1", "known_error": "In our tests on 28 metals, its plasma frequencies missed the measured ones by 13% in the median and were mostly too high, most of all in the magnets Fe and FeSn, at 1.7 and 2.6 times the measured."}, "notes": ["BoltzTraP2 interpolated the bands from 663 irreducible k-points. The sums over the Fermi surface are at 300 K, without spin–orbit coupling. The plasma frequency is Drude's, unscreened. All electrons are taken to have one mean free path λ, which isn't calculated. Correlations that make electrons heavier are left out.", "These are the figures of the magnetic order that is given, and can change much with that order.", "The remaining notes are on the crystal's structure and ground state.", "Without a U, r²SCAN can turn an insulating sulfide or selenide with moments into a metal, as r²SCAN did GaV₄S₈ in our tests, though most such metals had no gap in HSE06 either.", "r²SCAN can give a metal moments that are too large, or that the real one lacks, and can choose the wrong order.", "r²SCAN's large moments on Cr made several metals' volumes over 5% too large in our tests."], "caution": "Some of these results are doubtful; see the notes after them.", "structure": {"cell": {"a": 12.665, "b": 3.47, "c": 5.966, "beta": 116.75}, "sites": [["Cr", "2a", 0, 0, 0], ["Cr", "4i", 0.2588, 0, 0.2794], ["S", "4i", 0.1242, 0, 0.4558], ["S", "4i", 0.3628, 0, 0.0196]], "relaxed_in": "r²SCAN", "starting_structure": "a calculated one from the Materials Project"}, "values": {"plasma_frequency_eV": 1.49, "rms_fermi_velocity_1e5_m_per_s": 2.89, "resistivity_times_mean_free_path_1e-16_ohm_m2": 67.2, "lowest_plasma_frequency_eV": 0.29, "highest_plasma_frequency_eV": 1.82, "resistivity_times_mean_free_path_along_best_axis_1e-16_ohm_m2": 44.8, "resistivity_times_mean_free_path_along_worst_axis_1e-16_ohm_m2": null}, "ground_state": {"method": "r²SCAN", "program": "dft", "energy_above_hull_meV_per_atom": 0, "magnetic_order": "antiferromagnetic"}, "notes_on_the_results": {"notes": ["The plasma frequency is 1.82 eV along a, 1.80 along b and 0.29 normal to the ab plane, with a root mean square of 1.49.", "The resistivity times λ is 44.8 × 10⁻¹⁶ Ω m² along b, 46.3 along a and 1300 normal to the ab plane, with a harmonic mean of 67.2. A product of over 999 isn't given as a value, since it is only rough, and the k-mesh's noise can make it far too low.", "In this method it has few carriers, whose number rests on a slight overlap of the bands, so these figures are only rough.", "The remaining notes are on the crystal's structure and ground state.", "Against the structure on which the magnetic orders were first compared, the lowest one's relaxation strains the crystal by up to 1.9% and shifts atoms by up to 0.07 Å."]}, "run_times": {"this_property": ["r²SCAN single point with band energies, 5 runs (14 atoms, 384 k-points, spin-polarised): from 20 s (bands at 111 k-points) to 70 s (bands at 663 k-points) on 16 vCPUs (AMD EPYC), summing to 3.2 min.", "BoltzTraP2, band interpolation and Boltzmann transport, 3 runs (14 atoms, 4 bands): from 2 s (111 irreducible k-points) to 5 s (663 irreducible k-points) on 4 vCPUs (Intel Xeon), summing to 9 s.", "Together these used 53 vCPU-minutes."]}}